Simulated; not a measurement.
{"formula": "Al2Se3", "space_group": "Cc", "property": "point defect", "of": {"defect": "interstitial Al"}, "method": {"name": "DD-RSH-CAM supercell at one k-point, with the atoms held where r²SCAN+rVV10 left them after a search in PBEsol, and corrected for its size", "program": "VASP 6.6.1, with our DFT code for the band gap and the permittivities, and pydefect 0.10.1 for the correction"}, "notes": ["Charges from +3 to −1 were calculated, in a supercell of 50 atoms whose images lie 10.8 Å apart. There, at one mean-value k-point, away from Γ, VASP relaxed 15 defect structures with PBEsol, and then, with r²SCAN+rVV10, the best at each charge that the defect held. A relaxation stops, often at its first step in the second functional, once it is predicted to gain under 4 meV more in the first or 8 meV in the second, and that gain is counted. One that runs out of steps may have up to 50 meV left. The size correction (after Kumagai and Oba) uses a static permittivity of 7.6 to 8.9 by axis.", "Only its likeliest places were calculated, so a lower one may have been missed. Only the nearest neighbours are listed, so longer bonds may be left out.", "The remaining notes are on the crystal's structure and ground state.", "A crystal with this formula and space group has been made, but this one began from another, predicted structure, and needn't have the same arrangement of atoms.", "The gap in r²SCAN+rVV10 is typically 20 to 30% too narrow, by our tests."], "caution": "The crystal's structure or ground state is in some doubt; see the notes after the results.", "values": {"host_band_gap_eV": 3.47, "stable_charges": [3, 1, -1], "further_charges_may_be_stable": true, "transition_levels": [{"charges": "+3/+1", "above_valence_band_eV": 1.61, "below_conduction_band_eV": 1.86}, {"charges": "+1/-1", "above_valence_band_eV": 2.98, "below_conduction_band_eV": 0.48}]}, "structure": {"cell": {"a": 6.68, "b": 11.725, "c": 6.656, "beta": 108.64}, "sites": [["Al", "4a", 0, 0.0847, 0], ["Al", "4a", 0.0314, 0.2525, 0.5026], ["Se", "4a", 0.1352, 0.4152, 0.3644], ["Se", "4a", 0.1457, 0.2542, 0.8877], ["Se", "4a", 0.1586, 0.0792, 0.3837]], "relaxed_in": "r²SCAN+rVV10", "starting_structure": "a calculated one from the Alexandria database"}, "ground_state": {"method": "r²SCAN+rVV10", "program": "our DFT code", "energy_above_hull_meV_per_atom": 5, "magnetic_order": "none"}, "notes_on_the_results": {"notes": ["VASP then ran DD-RSH-CAM on five of the defect's structures and on the perfect cell, with the atoms held. Those are the states that were stable in r²SCAN or might become so, and the hybrid hasn't tested any other charge. The valence-band top is the perfect cell's highest level, moved by r²SCAN's step from its k-point to the true top, and the gap of 3.5 eV is DD-RSH-CAM's by our DFT code. DD-RSH-CAM's share of exact exchange falls from 100% at short range to 18% at long range, which is the inverse of the crystal's electronic permittivity, and is half way between at 0.4 Å.", "As the Fermi level rises through the gap, the defect's charge goes from +3 to +1, then −1. (+3/+1) lies 1.61 eV above the valence-band top and 1.86 eV below the conduction-band bottom. It takes more than one electron at once (negative U), and there the charge +2 lies 0.26 eV higher. (+1/−1) lies 2.98 eV above the valence-band top and 0.48 eV below the conduction-band bottom. It takes more than one electron at once, but there the charge 0 lies 0.02 eV higher, so near that a negative U isn't shown.", "Counting from the valence-band top, the study from r²SCAN+rVV10's energies, in HSE06's gap of 3.0 eV, has (+3/+1) at 1.27 eV; (+1/0) at 2.61 eV; (0/−1) at 2.68 eV. That puts (+3/+1) 1.70 eV, (+1/0) 0.36 eV and (0/−1) 0.29 eV below HSE06's conduction-band bottom.", "At a charge of +3, it has 4 Se at 2.38 to 2.45 Å. At a charge of +1, it has 3 Se at 2.42 to 2.48 Å and 3 Al at 2.76 to 2.89 Å. At a charge of −1, it has 3 Se at 2.43 to 2.61 Å and 3 Al at 2.53 to 2.70 Å.", "The remaining notes are on the crystal's structure and ground state.", "The crystal lies 5 meV per atom above another structure of this formula, one built by analogy with a form of GaCrSe₃, in space group Pnma."], "on_the_method": {"known_error": "This sort of defect wasn't checked systematically, but donors' levels deeper than 0.1 eV were 0.4 eV from measured ones on average, and anion vacancies' 0.2 eV."}}, "run_times": {"this_property": ["Our DFT code, r²SCAN DFPT permittivity and Born charges with their ground state (10 atoms, 4×4×4 k-mesh, further k-points of its own for the field's response): 52 s on 16 vCPUs (Intel Xeon).", "Our DFT code, RPA@r²SCAN dielectric matrix at one q-point with its ground state (10 atoms, 3 k-points, 1,030 empty bands, 150 eV screening cutoff): 31 s on 16 vCPUs (Intel Xeon).", "Our DFT code, DD-RSH-CAM single point (10 atoms, 36 k-points): 65 s on 16 vCPUs (Intel Xeon).", "Our DFT code, r²SCAN single point, 2 runs (10 atoms): 12 s (36 k-points) and 28 s (180 k-points) on 4 vCPUs (AMD EPYC).", "Our DFT code, r²SCAN single point with band energies (10 atoms, 36 k-points, bands at 97 k-points): 10 s on 16 vCPUs (AMD EPYC).", "Our DFT code, r²SCAN single point with band energies, 2 runs (10 atoms): 12 s (36 k-points, bands at 11 k-points) and 21 s (80 k-points, bands at 4 k-points) on 4 vCPUs.", "Our DFT code, HSE06 single point (10 atoms, 36 k-points): 47 s on 16 vCPUs (Intel Xeon).", "Our DFT code, r²SCAN DFPT Γ-point phonons, permittivity and Born charges with their ground state (10 atoms, 4×4×4 k-mesh, further k-points of its own for the field's response): 72 s on 16 vCPUs (Intel Xeon).", "pydefect, finite-size charge corrections, 21 runs: 2 to 3 s each on 4 vCPUs (AMD EPYC), summing to 46 s.", "Its runs, timed or not, include those on the perfect crystal, and the semilocal search for the defect's structures."]}}